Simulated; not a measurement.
{"formula": "Sr3Nb2O7", "space_group": "I4/mmm", "property": "surface energy and work function", "of": {"face": "(0 0 1)", "termination": "O, with Sr at 0.23 Å beneath it as cut"}, "method": {"name": "r²SCAN on a slab", "program": "dft", "known_error": "In our r²SCAN tests, work functions were 0.2 eV too low on average and up to 0.7 (37 faces of 16 crystals), and five elements' mean surface energies within 21% of measurement; compounds' are untested."}, "notes": ["Those differ slightly, which adds to the error of any difference between the runs, and can by itself fail a check.", "The surface stress is rough: in our test on one face of a metal, it went from 0.8 to 1.9 N/m with the mesh and the thickness.", "The cut breaks 12.4 Sr–O (2.42 Å) bonds per nm², for the two new faces together.", "The slab is bare and stoichiometric. A learned potential (PET-OMat) chose its cut and starting positions, from which r²SCAN relaxed it. A reconstruction may have been missed, and no other thickness was tried."], "caution": "Some of these results are doubtful; see the notes after them.", "structure": {"cell": {"a": 4.022, "c": 20.754}, "sites": [["Sr", "2a", 0, 0, 0], ["Sr", "4e", 0, 0, 0.1862], ["Nb", "4e", 0, 0, 0.4024], ["O", "2b", 0, 0, 0.5], ["O", "4e", 0, 0, 0.3027], ["O", "8g", 0, 0.5, 0.0969]], "relaxed_in": "r²SCAN", "starting_structure": "a calculated one, made by putting other elements into a structure from the Materials Project or the Crystallography Open Database and relaxing it with the learned potential PET-OMat", "slab": {"atoms": 24, "thickness_A": 20.8, "surface_cell": {"a": 4.02, "b": 4.02, "gamma": 90.0}}}, "values": {"surface_energy_J_per_m2": 0.87, "work_function_eV": null, "tensile_surface_stress_averaged_over_directions_N_per_m": 1.1, "outer_atoms_move_out_from_slab_middle_A": {"O": -0.04}}, "ground_state": {"method": "r²SCAN", "program": "dft", "energy_above_hull_meV_per_atom": 12, "magnetic_order": "none"}, "notes_on_the_results": {"notes": ["The slab holds its electrons so weakly that some spill across the vacuum. So its levels are unreliable, and aren't given as values."]}, "run_times": {"this_property": ["The learned potential PET-OMat, first guess at the structure, which DFT may not use (12 atoms): 11 s on 4 vCPUs (Intel Xeon).", "The learned potential PET-OMat, screening and relaxations of candidate slabs, 3 runs (at most 112 atoms): from 2.3 min (1 face) to 5.8 min (14 faces) on 16 vCPUs, summing to 10 min.", "r²SCAN relaxation in a fixed cell (24 atoms, 81 k-points, cell with vacuum, 4 steps): 43 s on 4 vCPUs (Intel Xeon 6975P-C).", "r²SCAN single point (24 atoms, 196 k-points, cell with vacuum): 46 s on 4 vCPUs (Intel Xeon 6975P-C).", "r²SCAN single point, 4 runs: from 87 s (12 atoms, 1,428 k-points) to 2.0 min (24 atoms, 714 k-points) on 4 vCPUs, summing to 6.8 min.", "r²SCAN single point, 3 runs (cell with vacuum): from 67 s to 2.2 min (both of those: 72 atoms, 42 k-points) on 16 vCPUs, summing to 4.7 min.", "r²SCAN relaxation in a fixed cell (36 atoms, 36 k-points, cell with vacuum, 9 steps): 7 s on one H100 GPU.", "r²SCAN relaxation in a fixed cell, 2 runs (72 atoms, 18 k-points, cell with vacuum): 2.5 min (8 steps) and 2.6 min (9 steps) on 16 vCPUs (AMD EPYC).", "Together these used 5.9 vCPU-hours and 7 s of an H100.", "These runs were for 4 cuts of its faces together."]}}